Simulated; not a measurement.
{"formula": "Sr2Au4In3Al", "space_group": "P-4m2", "property": "plasma frequency and Fermi velocity", "method": {"name": "r²SCAN", "program": "The DFT code and BoltzTraP2 26.3.1", "known_error": "In our tests on 28 metals, its plasma frequencies missed the measured ones by 13% in the median and were mostly too high, most of all in the magnets Fe and FeSn, at 1.7 and 2.6 times the measured."}, "notes": ["BoltzTraP2 interpolated the bands from 1440 irreducible k-points. The sums over the Fermi surface are at 300 K, without spin–orbit coupling. The plasma frequency is Drude's, unscreened. All electrons are taken to have one mean free path λ, which isn't calculated. Correlations that make electrons heavier are left out."], "structure": {"cell": {"a": 4.671, "c": 11.077}, "sites": [["Sr", "2g", 0, 0.5, 0.2484], ["Au", "1a", 0, 0, 0], ["Au", "1b", 0.5, 0.5, 0], ["Au", "2g", 0, 0.5, 0.6229], ["In", "1c", 0.5, 0.5, 0.5], ["In", "2g", 0, 0.5, 0.8691], ["Al", "1d", 0, 0, 0.5]], "relaxed_in": "r²SCAN", "starting_structure": "a calculated one from the Alexandria database"}, "values": {"plasma_frequency_eV": 5.0, "rms_fermi_velocity_1e5_m_per_s": 7.43, "resistivity_times_mean_free_path_1e-16_ohm_m2": 15.1, "lowest_plasma_frequency_eV": 3.54, "highest_plasma_frequency_eV": 5.58, "resistivity_times_mean_free_path_along_best_axis_1e-16_ohm_m2": 11.8, "resistivity_times_mean_free_path_along_worst_axis_1e-16_ohm_m2": 35.3}, "ground_state": {"method": "r²SCAN", "program": "dft", "energy_above_hull_meV_per_atom": 53, "magnetic_order": "none"}, "notes_on_the_results": {"notes": ["The plasma frequency is 5.58 eV in the ab plane and 3.54 along c, with a root mean square of 5.00. On their own k-mesh, these sums have 0.42 states per eV and atom at the Fermi level.", "The resistivity times λ is 11.8 × 10⁻¹⁶ Ω m² in the ab plane and 35.3 along c, with a harmonic mean of 15.1."]}, "run_times": {"this_property": ["r²SCAN single point with band energies (10 atoms, 196 k-points, bands at 40 k-points): 28 s on 4 vCPUs (AMD EPYC).", "r²SCAN single point with band energies, 9 runs (10 atoms, 196 k-points): from 12 s (bands at 92 k-points) to 47 s (bands at 320 k-points) on 16 vCPUs, summing to 5.2 min.", "BoltzTraP2, band interpolation and Boltzmann transport, 5 runs (10 atoms): from 6 s (7 bands, 40 irreducible k-points) to 18 s (8 bands, 1,440 irreducible k-points) on 4 vCPUs (AMD EPYC), summing to 48 s.", "Together these used 88 vCPU-minutes."]}}